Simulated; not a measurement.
{"formula": "KLi2As", "space_group": "Pmmn", "property": "effective masses", "method": {"name": "r²SCAN without spin–orbit coupling or phonons, as the bare bands' conductivity masses, averaged over each edge's carriers at 300 K", "program": "The DFT code and BoltzTraP2 26.3.1", "known_error": "In our tests against HSE06 with spin–orbit coupling, r²SCAN's mean masses were 8% off for the electrons of 12 semiconductors and 13% off for the holes of nine, which were mostly too light."}, "notes": ["A carrier's mass is the harmonic mean over directions.", "The distance to the next band is the least at one k-point, among the states within 0.1 eV of the edge.", "The remaining notes are on the crystal's structure and ground state.", "The gap in r²SCAN is typically 20 to 30% too narrow, by our tests."], "values": {"electron_mass_mₑ": 0.29, "electron_masses_by_direction_mₑ": {"along b": 0.23, "along c": 0.29, "along a": 0.38}, "electron_density_of_states_mass_mₑ": 0.28, "effective_density_of_conduction_states_at_300_K_per_cm3": 3.7e+18, "conduction_bottom_at": "Γ", "distance_to_the_next_conduction_band_eV": 0.85, "hole_mass_mₑ": 0.57, "hole_masses_by_direction_mₑ": {"along a": 0.24, "along b": 0.97, "along c": 22}, "hole_density_of_states_mass_mₑ": 1.3, "effective_density_of_valence_states_at_300_K_per_cm3": 3.9e+19, "valence_top_at": "Γ", "distance_to_the_next_valence_band_eV": 0.43}, "structure": {"origin_choice": 2, "cell": {"a": 4.444, "b": 6.676, "c": 6.271}, "sites": [["K", "2a", 0.25, 0.25, 0.0989], ["Li", "4e", 0.25, 0.0546, 0.596], ["As", "2b", 0.25, 0.75, 0.3385]], "relaxed_in": "r²SCAN", "starting_structure": "a calculated one from the Materials Project"}, "ground_state": {"method": "r²SCAN", "program": "dft", "energy_above_hull_meV_per_atom": 0, "magnetic_order": "none"}, "run_times": {"this_property": ["r²SCAN single point with band energies (8 atoms, 48 k-points, bands at 60 k-points): 11 s on 4 vCPUs (AMD EPYC).", "r²SCAN single point with band energies, 5 runs (8 atoms, 48 k-points): from 6 s (bands at 165 k-points) to 8 s (bands at 320 k-points) on 16 vCPUs (AMD EPYC), summing to 35 s.", "BoltzTraP2, band interpolation and Boltzmann transport (8 atoms, 3 bands, 702 irreducible k-points): 21 s on 4 vCPUs (Intel Xeon).", "Together these used 11 vCPU-minutes."]}}